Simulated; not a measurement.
{"formula": "CaCuAs2O7", "space_group": "P2_1/c", "property": "phonon spectrum", "method": {"name": "harmonic phonons by finite displacements in r²SCAN", "program": "The DFT code for the forces and phonopy 4.13 for the interpolation, with our own scripts for the force constants and sums", "known_error": "In our tests of r²SCAN on magnetic insulators, mostly with a U, the highest optical frequency at Γ, without any longitudinal shift, was typically 1% from the measured one and at worst 35% (17 crystals), and the entropy, which lacks the spins' part, up to 22% too low (4)."}, "notes": ["The force constants are from frozen waves at 8 distinct wavevectors, on a superlattice that is at least 14 Å across.", "The LO–TO splitting is from Born charges and ε∞ found by perturbation theory with PBEsol+U, on the crystal as relaxed in PBEsol+U, with a U of 7 eV on Cu, so the longitudinal modes and the highest frequency are less sure than the rest.", "The sums over the modes are given whether or not the crystal survives to each temperature, and leave out anharmonicity, thermal expansion and the spins' part.", "An instability between the calculated wavevectors could be missed, as could a weak one to a uniform strain.", "The Debye temperature is that of a Debye spectrum with the same mean frequency, and can lie far from the usual one, which rests on the sound waves.", "The dispersion's lines are in the reciprocal axes of the conventional cell, and run from Γ up to the wave that doubles the primitive cell. A point with * is interpolated, which is least sure for the lowest branches, and can make a real mode imaginary. At ζ = 0 the longitudinal modes have their shift for that direction. Only the lowest and the highest modes are listed, and … stands for the rest.", "Wavevectors q are in the reciprocal axes of the conventional cell.", "The remaining notes are on the crystal's structure and ground state.", "r²SCAN can choose the wrong magnetic order, or give one to a crystal that really has none."], "caution": "The crystal's structure or ground state is in some doubt; see the notes after the results.", "structure": {"cell": {"a": 7.224, "b": 8.934, "c": 9.268, "beta": 109.42}, "sites": [["Ca", "4e", 0.2487, 0.0659, 0.4428], ["Cu", "4e", 0.2158, 0.0516, 0.8186], ["As", "4e", 0.0221, 0.6992, 0.4554], ["As", "4e", 0.4193, 0.7389, 0.7353], ["O", "4e", 0.0048, 0.5886, 0.3052], ["O", "4e", 0.0103, 0.6196, 0.915], ["O", "4e", 0.1532, 0.1781, 0.9645], ["O", "4e", 0.249, 0.6406, 0.5827], ["O", "4e", 0.3487, 0.5809, 0.2166], ["O", "4e", 0.3672, 0.2294, 0.7995], ["O", "4e", 0.4259, 0.644, 0.8916]], "relaxed_in": "r²SCAN", "starting_structure": "a measured one from the Crystallography Open Database"}, "values": {"has_imaginary_modes": false, "highest_frequency_cm-1": 938, "optical_frequencies_at_gamma_cm-1": [68, 76, 80, 94, 95, 98, 100, 102, 112, 114, 115, 118, 122, 122, 127, 131, 132, 135, 145, 145, 145, 147, 148, 160, 161, 165, 167, 168, 168, 175, 178, 180, 188, 188, 190, 194, 196, 200, 200, 206, 208, 213, 218, 222, 224, 229, 232, 243, 250, 250, 251, 251, 259, 262, 264, 266, 271, 281, 284, 294, 294, 299, 304, 304, 308, 314, 316, 323, 325, 329, 339, 346, 348, 348, 356, 360, 362, 387, 388, 391, 393, 403, 405, 406, 408, 441, 447, 455, 456, 461, 462, 463, 463, 468, 470, 481, 499, 546, 551, 560, 561, 765, 774, 774, 777, 811, 817, 825, 830, 842, 843, 846, 849, 852, 852, 858, 859, 861, 865, 866, 874, 879, 884, 891, 891, 909, 910, 914, 938], "frequencies_at_zone_boundary_cm-1": {"q = (0, 1/2, 0)": [45, 45, 65, 65, 76, 76, 88, 88, 97, 97, 107, 107, 110, 110, 112, 112, 121, 121, 132, 132, 139, 139, 146, 146, 153, 153, 160, 160, 166, 166, 175, 175, 180, 180, 181, 181, 186, 186, 199, 199, 201, 201, 206, 206, 216, 216, 224, 224, 234, 234, 243, 243, 248, 248, 256, 256, 261, 261, 270, 270, 285, 285, 292, 292, 298, 298, 312, 312, 314, 314, 326, 326, 339, 339, 348, 348, 355, 355, 363, 363, 387, 387, 399, 399, 405, 405, 408, 408, 444, 444, 448, 448, 459, 459, 467, 467, 480, 480, 492, 492, 554, 554, 562, 562, 768, 768, 777, 777, 819, 819, 827, 827, 842, 842, 851, 851, 853, 853, 856, 856, 861, 861, 878, 878, 886, 886, 894, 894, 914, 914, 936, 936], "q = (0, 0, 1/2)": [56, 56, 57, 57, 85, 85, 95, 95, 98, 98, 109, 109, 116, 116, 121, 121, 127, 127, 128, 128, 138, 138, 142, 142, 154, 154, 156, 156, 162, 162, 166, 166, 176, 176, 183, 183, 189, 189, 196, 196, 196, 196, 210, 210, 216, 216, 225, 225, 236, 236, 241, 241, 252, 252, 255, 255, 260, 260, 269, 269, 286, 286, 301, 301, 306, 306, 308, 308, 314, 314, 326, 326, 337, 337, 345, 345, 356, 356, 366, 366, 388, 388, 398, 398, 405, 405, 412, 412, 444, 444, 455, 455, 460, 460, 464, 464, 479, 479, 489, 489, 550, 550, 559, 559, 774, 774, 783, 783, 813, 813, 837, 837, 842, 842, 846, 846, 852, 852, 861, 861, 864, 864, 881, 881, 886, 886, 893, 893, 906, 906, 932, 932], "q = (1/2, 0, 0)": [60, 75, 76, 79, 84, 85, 87, 87, 96, 101, 104, 112, 113, 114, 115, 121, 121, 122, 128, 131, 132, 134, 135, 143, 143, 146, 155, 155, 158, 161, 165, 169, 170, 174, 175, 184, 185, 187, 189, 194, 199, 206, 210, 211, 213, 214, 217, 231, 235, 236, 241, 241, 243, 247, 254, 263, 268, 270, 274, 276, 280, 290, 295, 298, 303, 305, 311, 312, 317, 322, 324, 326, 333, 335, 339, 340, 352, 352, 373, 373, 391, 392, 393, 394, 398, 404, 406, 423, 433, 439, 442, 452, 460, 461, 466, 476, 481, 490, 493, 495, 553, 556, 556, 559, 776, 779, 786, 787, 812, 814, 824, 840, 841, 844, 850, 852, 852, 856, 858, 864, 864, 867, 870, 873, 882, 891, 891, 892, 911, 918, 919, 932], "q = (1/2, 1/2, 1/2)": [60, 60, 70, 70, 86, 86, 92, 92, 100, 100, 101, 101, 107, 107, 114, 114, 118, 118, 129, 129, 132, 132, 136, 136, 148, 148, 156, 156, 164, 164, 171, 171, 175, 175, 181, 181, 190, 190, 199, 199, 215, 215, 215, 215, 219, 219, 222, 222, 229, 229, 238, 238, 249, 249, 255, 255, 259, 259, 260, 260, 280, 280, 292, 292, 309, 309, 312, 312, 319, 319, 325, 325, 338, 338, 340, 340, 349, 349, 375, 375, 387, 387, 396, 396, 401, 401, 408, 408, 443, 443, 444, 444, 466, 466, 467, 467, 488, 488, 494, 494, 552, 552, 557, 557, 774, 774, 784, 784, 824, 824, 825, 825, 847, 847, 847, 847, 852, 852, 854, 854, 863, 863, 872, 872, 893, 893, 894, 894, 909, 909, 933, 933], "q = (1/2, 0, 1/2)": [61, 61, 69, 69, 84, 84, 87, 87, 95, 95, 96, 96, 110, 110, 119, 119, 120, 120, 129, 129, 135, 135, 139, 139, 150, 150, 160, 160, 162, 162, 169, 169, 175, 175, 182, 182, 186, 186, 194, 194, 202, 202, 214, 214, 218, 218, 233, 233, 234, 234, 237, 237, 246, 246, 254, 254, 261, 261, 267, 267, 287, 287, 295, 295, 304, 304, 312, 312, 318, 318, 322, 322, 337, 337, 342, 342, 350, 350, 380, 380, 387, 387, 396, 396, 400, 400, 410, 410, 436, 436, 448, 448, 462, 462, 468, 468, 480, 480, 498, 498, 552, 552, 557, 557, 772, 772, 790, 790, 814, 814, 829, 829, 844, 844, 846, 846, 853, 853, 861, 861, 864, 864, 875, 875, 884, 884, 896, 896, 910, 910, 932, 932], "q = (0, 1/2, 1/2)": [67, 67, 70, 70, 78, 78, 84, 84, 94, 94, 111, 111, 118, 118, 120, 120, 129, 129, 131, 131, 134, 134, 140, 140, 148, 148, 158, 158, 162, 162, 172, 172, 178, 178, 184, 184, 188, 188, 196, 196, 199, 199, 206, 206, 222, 222, 224, 224, 230, 230, 242, 242, 243, 243, 253, 253, 256, 256, 268, 268, 293, 293, 293, 293, 307, 307, 311, 311, 320, 320, 321, 321, 344, 344, 346, 346, 347, 347, 365, 365, 390, 390, 396, 396, 401, 401, 411, 411, 444, 444, 449, 449, 466, 466, 469, 469, 483, 483, 485, 485, 555, 555, 558, 558, 774, 774, 776, 776, 820, 820, 826, 826, 844, 844, 846, 846, 853, 853, 858, 858, 862, 862, 882, 882, 888, 888, 892, 892, 909, 909, 935, 935], "q = (1/2, 1/2, 0)": [75, 75, 82, 82, 87, 87, 92, 92, 101, 101, 106, 106, 110, 110, 114, 114, 118, 118, 130, 130, 132, 132, 140, 140, 147, 147, 147, 147, 160, 160, 167, 167, 171, 171, 175, 175, 188, 188, 195, 195, 201, 201, 210, 210, 215, 215, 230, 230, 239, 239, 243, 243, 248, 248, 257, 257, 265, 265, 269, 269, 276, 276, 297, 297, 306, 306, 316, 316, 318, 318, 328, 328, 335, 335, 338, 338, 347, 347, 375, 375, 389, 389, 393, 393, 403, 403, 411, 411, 442, 442, 445, 445, 462, 462, 471, 471, 481, 481, 501, 501, 552, 552, 558, 558, 777, 777, 782, 782, 820, 820, 830, 830, 845, 845, 847, 847, 852, 852, 858, 858, 866, 866, 871, 871, 885, 885, 896, 896, 917, 917, 927, 927]}, "dispersion_cm-1": {"(ζ, 0, 0)": {"ζ = 0": [0, 0, 0, 68, 76, 80, 94, 95, 98, 100, 102, 112, 114, 115, 118, 122, 122, "…", 891, 909, 910, 915, 938], "ζ = 1/4*": [36, 42, 62, 77, 77, 81, 92, 94, 98, 100, 103, 111, 111, 113, 117, "…", 892, 911, 915, 916, 935], "ζ = 1/2": [60, 75, 75, 79, 84, 85, 87, 87, 96, 101, 104, 112, 113, 114, 115, "…", 892, 911, 918, 919, 932]}, "(0, ζ, 0)": {"ζ = 0": [0, 0, 0, 68, 76, 81, 94, 95, 98, 100, 102, 112, 114, 115, 118, 122, 124, "…", 907, 910, 914, 931, 938], "ζ = 1/4*": [24, 34, 54, 64, 72, 81, 88, 92, 94, 104, 104, 107, 110, 110, 117, "…", 901, 913, 915, 933, 938], "ζ = 1/2": [45, 45, 65, 65, 76, 76, 88, 88, 97, 97, 107, 107, 110, 110, 112, 112, 121, 121, 132, 132, 139, 139, 146, 146, 153, 153, 161, 161, 166, 166, "…", 878, 878, 886, 886, 894, 894, 915, 915, 936, 936]}, "(0, 0, ζ)": {"ζ = 0": [0, 0, 0, 68, 76, 80, 94, 95, 98, 100, 102, 112, 114, 116, 118, 122, 122, "…", 891, 909, 910, 923, 938], "ζ = 1/4*": [28, 29, 48, 76, 76, 85, 87, 94, 95, 103, 107, 111, 115, 117, 118, "…", 893, 907, 908, 927, 937], "ζ = 1/2": [56, 56, 57, 57, 85, 85, 95, 95, 98, 98, 109, 109, 116, 116, 121, 121, 127, 127, 128, 128, 138, 138, 142, 142, 154, 154, 156, 156, 162, 162, "…", 881, 881, 886, 886, 893, 893, 906, 906, 932, 932]}}, "density_of_states": {"bin_width_cm-1": 50, "percent_of_modes": [1, 7, 12, 12, 10, 8, 10, 6, 5, 7, 0, 3, 0, 0, 0, 3, 6, 9, 3]}, "mean_frequency_cm-1": 390, "mean_frequency_by_element_cm-1": {"Ca": 196, "Cu": 205, "As": 327, "O": 462}, "debye_temperature_of_the_mean_frequency_K": 747, "widest_gap_cm-1": 196, "branch_groups": [{"branches": 88, "range_cm-1": [0, 424], "kinetic_energy_percent": {"O": 53, "As": 21, "Ca": 14, "Cu": 13}}, {"branches": 12, "range_cm-1": [433, 501], "kinetic_energy_percent": {"O": 84}}, {"branches": 4, "range_cm-1": [546, 569], "kinetic_energy_percent": {"O": 73, "As": 26}}, {"branches": 28, "range_cm-1": [765, 938], "kinetic_energy_percent": {"O": 87, "As": 13}}], "zero_point_energy_meV_per_atom": 72.5, "vibrational_free_energy_meV_per_atom": {"50 K": 72, "100 K": 71, "200 K": 61, "298 K": 44, "600 K": -42, "1000 K": -211}, "vibrational_entropy_J_per_K_mol_atoms": {"50 K": 1.3, "100 K": 5.1, "200 K": 13.1, "298 K": 19.8, "600 K": 34.3, "1000 K": 46.2}, "isochoric_heat_capacity_J_per_K_mol_atoms": {"50 K": 3.1, "100 K": 8.3, "200 K": 14.8, "298 K": 18.3, "600 K": 22.6, "1000 K": 24.0}, "isochoric_specific_heat_at_298_K_J_per_g_K": 0.552, "mean_on_site_force_constant_N_per_m": {"Ca": 105, "Cu": 208, "As": 769, "O": 272}, "rms_displacement_along_one_axis_at_298_K_Å": {"Ca": 0.094, "Cu": 0.083, "As": 0.074, "O": 0.102}, "rms_displacement_along_one_axis_at_0_K_Å": {"Ca": 0.051, "Cu": 0.042, "As": 0.036, "O": 0.061}, "rms_displacement_by_axis_at_298_K_Å": {"Ca": {"a": 0.09, "b": 0.084, "c": 0.11}, "Cu": {"a": 0.079, "b": 0.076, "c": 0.085}, "As": {"a": 0.073, "b": 0.07, "c": 0.075}, "O": {"a": 0.103, "b": 0.093, "c": 0.108}}}, "ground_state": {"method": "r²SCAN", "program": "dft", "energy_above_hull_meV_per_atom": 18, "magnetic_order": "antiferromagnetic"}, "notes_on_the_results": {"notes": ["The optical frequencies at Γ are without the shift of the longitudinal modes, which takes none above the highest.", "The zone's boundary is listed only where a wave doubles the cell. The softest mode there has 43% of its kinetic energy on As, 31% on O, 13% on Cu and 13% on Ca.", "The forces are those of its calculated antiferromagnetic order at 0 K.", "The remaining notes are on the crystal's structure and ground state.", "Without a U, the gap in r²SCAN of a compound with moments on an open d shell can be several times too narrow."]}, "run_times": {"this_property": ["r²SCAN single point, 298 runs (spin-polarised): from 34 s (44 atoms, 48 k-points) to 7.5 min (88 atoms, 24 k-points) on 16 vCPUs, summing to 16 h.", "PBEsol+U single point, 3 runs (44 atoms, spin-polarised): from 18 s to 68 s (both of those: 20 k-points) on 16 vCPUs, summing to 2.5 min.", "PBEsol+U search for the lowest filling of the orbitals (44 atoms, 6 k-points, spin-polarised, light settings): 45 s on 4 vCPUs (AMD EPYC).", "PBEsol+U relaxation (44 atoms, 20 k-points, spin-polarised, 6 steps): 29 s on 16 vCPUs (AMD EPYC).", "PBEsol+U single point with band energies, 2 runs (44 atoms, 72 k-points, spin-polarised): 78 s (bands at 55 k-points) and 3.1 min (bands at 33 k-points) on 16 vCPUs.", "PBEsol+U DFPT permittivity and Born charges with their ground state (44 atoms, 24 k-points, further k-points of its own for the field's response, spin-polarised): 6.3 min on 16 vCPUs (Intel Xeon).", "phonopy, phonon spectrum and thermal properties from given force constants (44 atoms): 41 s on 4 vCPUs (Intel Xeon).", "phonopy, phonon density of states from given force constants (44 atoms): 10 s on 4 vCPUs (Intel Xeon).", "phonopy, phonon dispersion from given force constants (44 atoms): 3 s on 4 vCPUs (Intel Xeon).", "Together these used 259 vCPU-hours."]}}